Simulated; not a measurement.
{"formula": "Ta2Nb6Mo", "space_group": "P-1", "property": "orbital make-up of the electronic states", "method": {"name": "r²SCAN, with Löwdin's projections of the states", "program": "our DFT code", "known_error": "In our tests on 61 crystals, our DFT code and VASP agreed within 0.05 eV on a centre and 1 point on a share nine times in ten, but another choice of orbitals often changes a share by 10 to 60% of itself, and typically moves a centre by 0.1 eV, or by 0.3 for an early metal's d and 0.7 for a metal's p."}, "notes": ["Our DFT code projects the states on free atoms' orbitals, made orthogonal by Löwdin's method, and our own script averages over energy, so counts and shares are approximate.", "A shell's centre is the mean energy of the middle 80% of its filled states, over all its element's atoms, and its marks are the means around their 10% and 90% points. Its count includes its share of the bonds, so a formally empty shell has one too.", "Energies are from the Fermi level, and states are counted down to −17 eV. A shell may have gaps between its marks, so its centre is a mean and needn't be a level. Weight in a distant band can pull a mark far out, and the centre too.", "Densities of states are of both spins, and are converged to about 5%, except beside narrow peaks and in dips. Those at the Fermi level are averaged over about 0.1 eV, so beside a steep edge they take in its tail.", "The rest of the states lies in shells that aren't named, such as most elements' outer s, or in no orbital, as between the atoms. Most metals' empty p shells aren't projected on, so their neighbours' counts and shares take in part of that weight.", "These states are calculated without spin–orbit coupling, which would split Ta 5d."], "structure": {"cell": {"a": 2.877, "b": 7.122, "c": 8.015, "alpha": 78.8, "beta": 90.08, "gamma": 81.95}, "sites": [["Ta", "2i", 0.1201, 0.6664, 0.5547], ["Nb", "2i", 0.2202, 0.3309, 0.1101], ["Nb", "2i", 0.341, 0.9979, 0.6707], ["Nb", "2i", 0.432, 0.6739, 0.2189], ["Mo", "1a", 0, 0, 0]], "relaxed_in": "r²SCAN", "starting_structure": "a calculated one from the Alexandria database"}, "values": {"filled_shells": {"Ta 5d": {"electrons_per_atom": 3.9, "centre_eV": -1.69, "lower_mark_eV": -3.5, "upper_mark_eV": -0.3}, "Nb 4d": {"electrons_per_atom": 4.2, "centre_eV": -1.73, "lower_mark_eV": -3.5, "upper_mark_eV": -0.3}, "Mo 4d": {"electrons_per_atom": 5.2, "centre_eV": -1.94, "lower_mark_eV": -3.4, "upper_mark_eV": -0.5}}, "states_at_the_fermi_level_per_eV_per_atom": 1.2, "mean_states_per_eV_per_atom_in_ranges_from_the_fermi_level": {"−1.5 to 0 eV": 1.41, "−0.3 to 0 eV": 1.47, "0 to 0.3 eV": 1.04, "0 to 1.5 eV": 0.59}, "shares_at_the_fermi_level_percent": {"Nb 4d": 59, "Ta 5d": 20, "Mo 4d": 7, "the rest": 15}, "states_at_the_fermi_level_per_eV_per_atom_of_its_element": {"Ta 5d": 1.09, "Nb 4d": 1.05, "Mo 4d": 0.71}}, "ground_state": {"method": "r²SCAN", "program": "our DFT code", "energy_above_hull_meV_per_atom": 33, "magnetic_order": "none"}, "notes_on_the_results": {"notes": ["Within 1.5 eV of the Fermi level the density of states, per eV and atom and averaged over about 0.1 eV, is highest (1.71) at the lower end of that range. Within 1.5 eV of the Fermi level it is lowest (0.42) at +1.20 eV."]}, "run_times": {"this_property": ["Our DFT code, r²SCAN single point with density of states (9 atoms, 300 k-points, 2,070-point k-mesh for the density of states): 45 s on 16 vCPUs (AMD EPYC)."]}}